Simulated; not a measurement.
{"material": "amorphous SiO₂/largely crystalline HfO₂ with an oxide layer of 50% Eu and 50% Nb", "family": "dipole layers between amorphous silica and largely crystalline hafnia", "design": {"dopant": "Eu", "codopant": "Nb", "share": 50}, "added_cations_1e14_per_cm2": {"Eu": 3.63, "Nb": 3.63}, "method": "Learned potentials made this structure. NEP89 quenched the two films, and PET-MAD relaxed them, and then, with every mass set to 25 u, melted the middle of the stack at 5000 K, held it at 3200 K for 4.5 ps, cooled it to 1400 K in 9 ps and then to 100 K, and relaxed it. r²SCAN in VASP at 420 eV (PAW, Γ point, dipole correction) then relaxed it for up to 12 steps, towards 0.12 eV/Å. Atoms tagged 0 stayed where the potentials put them, and those tagged 2 moved as one body. A threshold shift is the vacuum step of a blank, which is the same stack with a layer of HfO₂, less this stack's. The learned potential is poor for open 4f shells, so it melted Y in place of Eu, and only the DFT relaxation tells the two apart. There Eu is trivalent, with its 4f electrons held in the core, so their levels are left out of the gap. Our DFT code has no PAW file of Eu, Gd or Yb with 4f in the core, so VASP calculated these cells. The undoped ones are our DFT code's.", "check_against_measurements": "This method missed its check: for six elements, differences between mean shifts were 0.32 V off, where 0.25 was allowed and predicting no change gives 0.44. That supports a large change's direction, and not its size. The other quantities are unchecked. No measured shift was compared for Eu. No measured shift was compared for Nb.", "limits": "There is no silicon channel, gate metal or fixed charge, and the layer was put at the interface by hand. The potentials have no explicit long-range electrostatics. PET-MAD's energies favour large dipoles more than r²SCAN's do, so it probably exaggerates differences between layers. The slab's free faces can set its gap. The melt's height is fixed by an assumed volume for each oxide, which the added thickness mostly repeats.", "note": "This is one small glass. Its step scatters from glass to glass by 0.6 to 1.2 V, depending on the layer, so only the mean of many is a prediction. A state's shares are of its weight inside VASP's PAW spheres, and another division would give other shares.", "zero_of_the_shifts": "The blank only adds HfO₂ to HfO₂, which should shift nothing, yet its vacuum step lies 0.26 ± 0.05 V from that of the stack with no layer, for an unknown cause. So the zero of these shifts is unsure by about that much, and those from the blank were mostly more negative than the measured ones. This layer's mean shift is negative from the blank and positive from the stack with no layer, so the calculation doesn't show which way it moves a threshold.", "threshold_shift_of_all_cells_V": {"mean": -0.213, "standard_error": 0.067, "cells": 127, "mean_from_the_stack_with_no_layer": 0.052}, "r2SCAN": {"vacuum_step_hafnia_less_silica_eV": -2.083, "slab_gap_eV": 2.973, "highest_filled_state_shares": {"O": 0.92, "Si": 0.0, "Hf": 0.0, "Eu": 0.08, "Nb": 0.01}, "lowest_empty_state_shares": {"O": 0.16, "Si": 0.0, "Hf": 0.03, "Eu": 0.03, "Nb": 0.77}, "threshold_shift_V": 1.067, "largest_force_left_eV_per_angstrom": 0.071, "dopants": {"Eu": {"effective_coordination_number": 5.62, "oxygen_bond_angstrom": 2.307, "share_of_its_oxygens_on_Si": 0.23, "share_of_its_oxygens_on_Hf": 0.55}, "Nb": {"effective_coordination_number": 4.42, "oxygen_bond_angstrom": 1.93, "share_of_its_oxygens_on_Si": 0.22, "share_of_its_oxygens_on_Hf": 0.44}}, "Si_O_Si_bridges": 44, "oxygens_on_one_Si": 8, "O_O_bonds": 0}, "structure_from_the_learned_potentials": {"cell_angstrom": [10.5, 10.5, 30.0], "elements": "O Si O O O Si Si Si Si O O Si O O O O Si O O O O O O Si O Si O O O O O Si O O O O Si O O Si O O Si O Si Si O O O Si Si Si Si O Si Si O Si O O O Si Si O O O O O O O O O O Hf O O O Hf Hf Hf O O O Hf O O O O Hf Hf Hf Hf O Hf Hf O O O O O Hf Hf O O O Hf Hf Hf O O O O O O O Hf O O O O O O O Hf O O Hf Hf Hf O O Hf O O O O Hf O O O O O O Hf Eu O Nb O O Nb O O O O O O Nb O Nb O O Eu O Eu O O O Eu", "tags": "100111011111110000011000110101110111101010111000010100011101000001110001222211122121211111112122112221212221222211121112211212122111221122112212111111111111111111111111", "positions_angstrom": [[3.114, 10.101, 12.737], [4.524, 10.298, 6.019], [1.972, 4.996, 6.565], [3.598, 0.049, 10.147], [1.572, 1.243, 11.158], [4.2, 3.496, 12.2], [3.104, 3.962, 7.136], [7.735, 8.392, 12.573], [3.644, 9.928, 14.257], [0.667, 8.089, 10.861], [6.565, 7.751, 11.612], [0.254, 7.637, 12.41], [3.86, 1.918, 12.227], [7.624, 4.566, 11.199], [4.598, 0.019, 7.657], [3.506, 0.895, 5.356], [0.924, 6.164, 7.03], [7.426, 4.479, 6.412], [9.435, 8.549, 8.729], [8.058, 3.186, 13.547], [5.173, 10.136, 14.535], [1.912, 10.171, 6.961], [0.801, 6.593, 8.6], [9.848, 1.529, 6.364], [7.423, 8.187, 14.094], [5.991, 7.404, 10.136], [3.828, 8.836, 5.795], [9.557, 1.573, 11.808], [4.62, 3.964, 6.468], [1.077, 4.329, 14.679], [3.048, 4.413, 12.873], [10.346, 7.441, 9.598], [3.237, 8.404, 8.314], [9.607, 2.982, 16.177], [4.81, 6.268, 10.026], [0.949, 6.194, 12.755], [3.044, 0.692, 11.539], [7.57, 10.186, 7.612], [5.67, 3.726, 12.88], [2.565, 8.672, 6.839], [7.862, 10.002, 12.243], [9.697, 3.078, 6.77], [7.111, 3.384, 12.192], [9.143, 7.637, 12.345], [1.421, 4.677, 13.125], [2.15, 1.126, 6.239], [9.974, 0.565, 7.677], [9.91, 5.659, 6.647], [6.497, 2.114, 7.0], [4.708, 4.76, 9.436], [7.138, 0.727, 6.429], [8.244, 0.786, 11.358], [8.919, 4.444, 7.118], [8.658, 4.427, 8.737], [4.135, 9.626, 8.942], [8.185, 5.424, 9.916], [5.444, 8.79, 9.504], [0.548, 2.009, 12.177], [6.092, 4.233, 8.615], [0.634, 8.692, 13.596], [2.488, 2.455, 7.135], [8.942, 10.105, 8.495], [6.124, 3.7, 7.071], [1.508, 7.546, 6.356], [8.492, 1.073, 5.584], [7.19, 6.604, 9.372], [8.532, 0.284, 9.872], [9.498, 6.256, 10.291], [3.309, 4.565, 8.601], [6.03, 0.002, 5.483], [0.724, 1.404, 5.506], [4.493, 3.761, 10.65], [3.541, 2.745, 22.826], [5.291, 3.862, 23.107], [0.044, 5.272, 22.625], [5.284, 5.233, 24.576], [3.473, 6.922, 18.96], [7.082, 0.294, 20.582], [6.982, 5.434, 20.516], [7.044, 1.279, 24.217], [7.042, 0.022, 22.635], [5.387, 4.121, 20.95], [1.79, 10.483, 24.589], [1.667, 2.891, 19.153], [7.038, 7.996, 22.818], [7.685, 1.162, 18.743], [1.656, 9.406, 20.901], [8.683, 9.467, 20.906], [1.823, 8.157, 19.189], [3.357, 0.484, 20.573], [0.133, 5.54, 20.543], [9.241, 0.186, 17.441], [3.529, 5.273, 22.626], [8.848, 2.827, 19.516], [8.795, 3.861, 23.11], [8.788, 5.236, 24.577], [6.15, 6.897, 16.075], [1.616, 1.474, 20.747], [8.796, 10.483, 24.587], [5.292, 10.484, 24.59], [5.289, 9.114, 23.117], [3.547, 5.422, 20.485], [3.538, 0.021, 22.633], [5.703, 9.257, 20.805], [0.044, 2.746, 22.828], [3.535, 6.524, 24.211], [1.792, 3.863, 23.114], [10.421, 0.135, 20.535], [0.043, 0.023, 22.629], [0.037, 7.997, 22.821], [5.295, 2.426, 24.637], [1.784, 7.676, 24.64], [8.78, 4.178, 21.055], [6.923, 6.94, 18.796], [8.204, 9.02, 17.42], [3.542, 1.276, 24.217], [5.219, 1.312, 20.338], [5.189, 9.141, 17.482], [1.69, 4.139, 20.963], [1.794, 2.426, 24.644], [5.289, 7.673, 24.639], [0.41, 6.685, 18.642], [2.163, 9.018, 17.295], [7.036, 6.526, 24.206], [0.164, 10.441, 16.07], [7.034, 5.272, 22.621], [5.155, 8.007, 19.28], [8.789, 9.114, 23.113], [0.043, 1.275, 24.217], [3.412, 3.828, 19.249], [10.417, 4.097, 19.041], [9.003, 7.52, 18.57], [7.045, 2.747, 22.823], [8.785, 7.676, 24.638], [8.744, 5.976, 17.236], [1.801, 6.68, 20.765], [1.787, 9.114, 23.114], [3.537, 7.997, 22.827], [10.345, 9.291, 18.873], [10.329, 1.446, 18.784], [1.788, 5.234, 24.587], [8.792, 2.426, 24.644], [8.861, 6.615, 20.386], [0.037, 6.528, 24.21], [0.308, 5.11, 16.71], [7.32, 4.029, 18.972], [1.245, 8.794, 15.447], [4.986, 1.332, 17.126], [5.235, 5.072, 17.997], [6.731, 5.603, 17.109], [6.867, 3.782, 16.182], [2.89, 0.384, 15.489], [0.872, 1.53, 13.652], [5.273, 6.598, 20.759], [8.821, 1.503, 21.011], [1.645, 3.431, 17.216], [8.022, 2.627, 15.346], [0.585, 7.214, 15.946], [3.801, 10.468, 17.339], [3.019, 8.498, 14.762], [7.892, 0.821, 15.863], [1.283, 2.046, 15.57], [3.595, 9.463, 19.303], [6.64, 9.142, 15.702], [7.081, 1.937, 11.45], [0.685, 3.636, 12.092], [2.878, 1.205, 18.579], [5.317, 2.926, 18.696]]}, "structure_after_r2SCAN": {"cell_angstrom": [10.5, 10.5, 30.0], "elements": "O Si O O O Si Si Si Si O O Si O O O O Si O O O O O O Si O Si O O O O O Si O O O O Si O O Si O O Si O Si Si O O O Si Si Si Si O Si Si O Si O O O Si Si O O O O O O O O O O Hf O O O Hf Hf Hf O O O Hf O O O O Hf Hf Hf Hf O Hf Hf O O O O O Hf Hf O O O Hf Hf Hf O O O O O O O Hf O O O O O O O Hf O O Hf Hf Hf O O Hf O O O O Hf O O O O O O Hf Eu O Nb O O Nb O O O O O O Nb O Nb O O Eu O Eu O O O Eu", "tags": "100111011111110000011000110101110111101010111000010100011101000001110001222211122121211111112122112221212221222211121112211212122111221122112212111111111111111111111111", "positions_angstrom": [[2.979, 10.116, 12.695], [4.524, 10.298, 6.019], [1.972, 4.996, 6.565], [3.572, 0.056, 10.133], [1.529, 1.315, 11.081], [4.164, 3.495, 12.18], [3.104, 3.962, 7.136], [7.727, 8.416, 12.574], [3.538, 9.933, 14.201], [0.658, 8.118, 10.838], [6.564, 7.773, 11.615], [0.237, 7.679, 12.375], [3.797, 1.924, 12.217], [7.584, 4.58, 11.182], [4.598, 0.019, 7.657], [3.506, 0.895, 5.356], [0.924, 6.164, 7.03], [7.426, 4.479, 6.412], [9.435, 8.549, 8.729], [8.018, 3.228, 13.524], [5.072, 10.188, 14.419], [1.912, 10.171, 6.961], [0.801, 6.593, 8.6], [9.848, 1.529, 6.364], [7.432, 8.184, 14.101], [5.987, 7.408, 10.144], [3.828, 8.836, 5.795], [9.511, 1.644, 11.766], [4.62, 3.964, 6.468], [1.037, 4.382, 14.642], [3.02, 4.434, 12.842], [10.341, 7.444, 9.585], [3.237, 8.404, 8.314], [9.491, 3.096, 16.184], [4.822, 6.256, 10.043], [0.961, 6.259, 12.749], [2.976, 0.715, 11.496], [7.57, 10.186, 7.612], [5.628, 3.713, 12.874], [2.565, 8.672, 6.839], [7.859, 10.035, 12.276], [9.697, 3.078, 6.77], [7.068, 3.394, 12.164], [9.128, 7.654, 12.329], [1.398, 4.724, 13.089], [2.15, 1.126, 6.239], [9.974, 0.565, 7.677], [9.91, 5.659, 6.647], [6.497, 2.114, 7.0], [4.708, 4.755, 9.432], [7.138, 0.727, 6.429], [8.217, 0.803, 11.348], [8.919, 4.444, 7.118], [8.658, 4.427, 8.737], [4.135, 9.626, 8.942], [8.178, 5.431, 9.906], [5.432, 8.794, 9.521], [0.508, 2.072, 12.112], [6.092, 4.233, 8.615], [0.579, 8.776, 13.541], [2.488, 2.455, 7.135], [8.942, 10.105, 8.495], [6.124, 3.7, 7.071], [1.508, 7.546, 6.356], [8.492, 1.073, 5.584], [7.19, 6.621, 9.373], [8.523, 0.254, 9.885], [9.497, 6.257, 10.29], [3.309, 4.565, 8.601], [6.03, 0.002, 5.483], [0.724, 1.404, 5.506], [4.494, 3.743, 10.638], [3.415, 2.861, 22.8], [5.165, 3.978, 23.081], [-0.081, 5.388, 22.599], [5.159, 5.349, 24.55], [3.336, 7.012, 18.99], [6.976, 0.386, 20.572], [6.85, 5.526, 20.499], [6.918, 1.395, 24.19], [6.916, 0.138, 22.608], [5.27, 4.222, 20.954], [1.664, 10.599, 24.562], [1.552, 2.987, 19.16], [6.913, 8.112, 22.791], [7.565, 1.265, 18.735], [1.539, 9.512, 20.899], [8.565, 9.564, 20.894], [1.696, 8.234, 19.214], [3.241, 0.579, 20.556], [0.01, 5.635, 20.532], [9.137, 0.265, 17.467], [3.404, 5.389, 22.599], [8.729, 2.934, 19.502], [8.669, 3.977, 23.084], [8.662, 5.352, 24.551], [5.99, 6.949, 16.018], [1.501, 1.565, 20.737], [8.671, 10.599, 24.56], [5.166, 10.6, 24.564], [5.163, 9.23, 23.091], [3.439, 5.507, 20.471], [3.412, 0.137, 22.607], [5.603, 9.344, 20.788], [-0.082, 2.862, 22.802], [3.409, 6.64, 24.184], [1.666, 3.979, 23.087], [10.314, 0.246, 20.527], [-0.083, 0.139, 22.603], [-0.088, 8.113, 22.794], [5.169, 2.542, 24.61], [1.658, 7.792, 24.614], [8.651, 4.261, 21.041], [6.806, 7.063, 18.822], [8.088, 9.119, 17.465], [3.417, 1.392, 24.19], [5.11, 1.379, 20.329], [5.038, 9.116, 17.473], [1.558, 4.241, 20.952], [1.668, 2.542, 24.618], [5.164, 7.789, 24.612], [0.277, 6.793, 18.66], [2.034, 9.063, 17.312], [6.911, 6.642, 24.18], [0.041, 10.526, 16.084], [6.908, 5.388, 22.595], [5.027, 8.073, 19.3], [8.664, 9.23, 23.087], [-0.082, 1.391, 24.191], [3.3, 3.888, 19.285], [10.3, 4.184, 19.044], [8.873, 7.62, 18.592], [6.92, 2.863, 22.797], [8.659, 7.792, 24.611], [8.601, 6.094, 17.261], [1.666, 6.775, 20.773], [1.662, 9.23, 23.088], [3.411, 8.113, 22.8], [10.232, 9.404, 18.892], [10.211, 1.547, 18.779], [1.662, 5.35, 24.561], [8.667, 2.542, 24.617], [8.736, 6.686, 20.384], [-0.088, 6.644, 24.184], [0.192, 5.208, 16.684], [7.214, 4.133, 18.963], [1.121, 8.898, 15.408], [4.872, 1.315, 17.023], [5.096, 5.22, 18.09], [6.596, 5.688, 17.112], [6.699, 3.828, 16.214], [2.766, 0.37, 15.438], [0.845, 1.581, 13.584], [5.148, 6.68, 20.761], [8.702, 1.594, 20.986], [1.576, 3.533, 17.247], [7.898, 2.697, 15.34], [0.372, 7.347, 15.936], [3.654, 10.46, 17.337], [2.936, 8.511, 14.762], [7.819, 0.881, 15.876], [1.219, 2.125, 15.552], [3.478, 9.531, 19.324], [6.548, 9.221, 15.668], [7.039, 1.942, 11.427], [0.644, 3.702, 12.05], [2.783, 1.293, 18.582], [5.202, 2.961, 18.61]]}, "run_times": ["melt and quench of 2 cells with the learned potential PET-MAD, 64 runs (168 atoms): 2,501 to 6,194 s each on 4 vCPUs (AMD EPYC, Intel Xeon).", "r²SCAN relaxation in VASP, 128 runs (168 atoms): 1,434 to 18,487 s each on 16 vCPUs (AMD EPYC, Intel Xeon).", "HSE06 single point in VASP, 4 runs (168 atoms): 1,682 to 2,807 s each on 16 vCPUs (AMD EPYC, Intel Xeon)."]}